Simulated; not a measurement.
{"formula": "RbCuF5", "space_group": "P4/mmm", "property": "a calculation that gave no result", "of": {"calculation": "a fit to the energies of spin orders", "settings": {"transition": "Néel"}}, "method": {"name": "a fit to the energies of spin orders, for the crystal as relaxed in r²SCAN", "program": "The DFT code for the ground state"}, "notes": ["The remaining notes are on the crystal's structure and ground state.", "r²SCAN can choose the wrong magnetic order, or give one to a crystal that really has none."], "caution": "The crystal's structure or ground state is in some doubt; see the notes after the results.", "structure": {"cell": {"a": 5.45, "c": 3.869}, "sites": [["Rb", "1a", 0, 0, 0], ["Cu", "1d", 0.5, 0.5, 0.5], ["F", "1c", 0.5, 0.5, 0], ["F", "4k", 0.2718, 0.2718, 0.5]], "relaxed_in": "r²SCAN", "starting_structure": "a calculated one from the Alexandria database"}, "ground_state": {"method": "r²SCAN", "program": "dft", "energy_above_hull_meV_per_atom": 21, "magnetic_order": "antiferromagnetic"}, "notes_on_the_results": {"notes": ["The calculation in r²SCAN gave no ordering temperature. The couplings were to be fitted to the energies of collinear orders. 16 runs were made, in cells of up to 28 atoms, of which 13 are left out, for moments that changed their sizes or directions. The k-meshes have 90 to 125 points. That leaves too few to fix the couplings, so there are no values. Spins that turn over or change size with their order don't follow a Heisenberg model.", "The remaining notes are on the crystal's structure and ground state.", "Without a U, the gap in r²SCAN of a compound with moments on an open d shell can be several times too narrow."]}, "run_times": {"this_calculation": ["r²SCAN single point, 17 runs (14 atoms, spin-polarised): from 18 s to 40 s (both of those: 80 k-points) on 4 vCPUs (Intel Xeon), summing to 7.5 min.", "r²SCAN single point, 12 runs (28 atoms, spin-polarised): from 9 s to 21 s (both of those: 54 k-points) on 16 vCPUs, summing to 2.9 min.", "Together these used 77 vCPU-minutes."]}}